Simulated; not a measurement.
{"formula": "Ba2TaMoN5", "space_group": "Cmc2_1", "property": "lattice thermal conductivity", "of": {"temperature_K": 600}, "method": {"name": "the phonons' Boltzmann equation with three-phonon, four-phonon and isotope scattering, and wave-like tunnelling between branches, on forces from r²SCAN", "program": "The DFT code, phono3py 4.13 and FourPhonon 1.3, with our own scripts for the force constants", "known_error": "In our test of r²SCAN near 300 K on 7 crystals with such strongly damped phonons, it was typically a factor of 1.4 from the measured value, and mostly too low."}, "notes": ["The crystal is taken as perfectly ordered, and any mixing of its elements on one kind of site, as in a solid solution, would usually lower the conductivity, and greatly if their masses differ widely.", "The conductivity is a mean over directions, for the perfect lattice as it is at 0 K, whether or not that survives to this temperature.", "The force constants were fitted to the forces in 78 randomly displaced supercells, with Born charges found by perturbation theory with r²SCAN.", "The strongest bonds set the cubic forces' share, which says little of a loosely held atom.", "The carriers' medians are weighted by the heat that each mode carries, and that of the free path needn't be the product of the other two. These medians follow whichever modes still carry the heat, so more scattering can raise them.", "The carriers' speed along a direction is only its part that way, and the figures that name no direction are of the mean.", "Branches are counted from the lowest at each wavevector.", "The phonons' mesh has 390 wavevectors, and a listed mode's share of the heat is that of all its equivalent wavevectors together. The modes nearest Γ also stand for the longer waves that the mesh misses, so their shares, and those of the lowest frequencies, depend on the mesh.", "Tunnelling between branches is in the conductivity, and is left out of the shares of the heat and of the medians.", "An element's sites are numbered in the order in which the structure lists them.", "Wavevectors q are in the reciprocal axes of the conventional cell.", "The values leave out spin–orbit coupling.", "The remaining notes are on the crystal's structure and ground state.", "The gap in r²SCAN is typically 20 to 30% too narrow, by our tests."], "caution": "Some of these results are doubtful; see the notes after them.", "values": {"conductivity_W_per_m_K": 1.7, "conductivity_by_axis_W_per_m_K": {"a": 3.0, "b": 0.95, "c": 1.1}, "isotopically_pure_conductivity_W_per_m_K": 1.7, "conductivity_in_100_nm_grains_W_per_m_K": 1.5, "conductivity_by_axis_within_one_100_nm_grain_W_per_m_K": {"a": 2.8, "b": 0.79, "c": 0.88}, "frequency_below_which_heat_is_carried_in_100_nm_grains_cm-1": {"50%": 74, "90%": 459}, "percent_of_heat_by_the_lowest_three_branches_in_100_nm_grains": 41, "lattice_thermal_diffusivity_mm2_per_s": 0.74, "isochoric_heat_capacity_MJ_per_m3_K": 2.29, "heat_carriers": {"median_free_path_nm": 5.4, "median_speed_km_per_s": 2.1, "median_lifetime_ps": 2.8, "percent_of_heat_capacity_that_carries_half_the_heat": 1.8}, "heat_carriers_along_the_best_direction": {"median_speed_km_per_s": 1.7, "median_lifetime_ps": 1.8, "percent_of_heat_capacity_that_carries_half_the_heat": 3.7}, "heat_carriers_along_the_worst_direction": {"median_speed_km_per_s": 1.9, "median_lifetime_ps": 7.5, "percent_of_heat_capacity_that_carries_half_the_heat": 0.13}, "frequency_below_which_heat_is_carried_cm-1": {"50%": 56, "90%": 349}, "percent_of_heat_by_frequency_cm-1": {"0 to 100": 66, "100 to 200": 22, "200 to 300": 1, "300 to 400": 2, "400 to 500": 1, "500 to 600": 1, "600 to 700": 4, "over 700": 3}, "percent_of_heat_by_branch": {"1": 21, "2": 14, "3": 15, "4": 3, "5": 5, "6": 1, "7 to 54": 43}, "modes_that_carry_the_most_heat": [{"branch": 3, "at": "q = (0, 1/3, 0)", "equivalent_wavevectors": 2, "frequency_cm-1": 27, "speed_km_per_s": 3.8, "lifetime_ps": 19, "percent_of_heat": 3.0}, {"branch": 3, "at": "q = (0, 0, 1/5)", "equivalent_wavevectors": 2, "frequency_cm-1": 25, "speed_km_per_s": 4.0, "lifetime_ps": 22, "percent_of_heat": 2.8}, {"branch": 2, "at": "q = (0, 0, 1/5)", "equivalent_wavevectors": 2, "frequency_cm-1": 15, "speed_km_per_s": 2.5, "lifetime_ps": 43, "percent_of_heat": 2.2}, {"branch": 1, "at": "q = (1/13, 1/3, 1/5)", "equivalent_wavevectors": 8, "frequency_cm-1": 22, "speed_km_per_s": 2.3, "lifetime_ps": 12, "percent_of_heat": 2.0}, {"branch": 1, "at": "q = (1/13, 0, 0)", "equivalent_wavevectors": 2, "frequency_cm-1": 18, "speed_km_per_s": 2.4, "lifetime_ps": 30, "percent_of_heat": 2.0}, {"branch": 3, "at": "q = (0, 1/3, 1/5)", "equivalent_wavevectors": 4, "frequency_cm-1": 40, "speed_km_per_s": 3.8, "lifetime_ps": 7.5, "percent_of_heat": 1.8}, {"branch": 1, "at": "q = (0, 0, 1/5)", "equivalent_wavevectors": 2, "frequency_cm-1": 13, "speed_km_per_s": 2.2, "lifetime_ps": 49, "percent_of_heat": 1.8}, {"branch": 3, "at": "q = (1/13, 0, 1/5)", "equivalent_wavevectors": 4, "frequency_cm-1": 46, "speed_km_per_s": 4.6, "lifetime_ps": 4.5, "percent_of_heat": 1.7}], "heat_capacity_weighted_anharmonic_linewidth_percent_of_frequency": 5.5, "cubic_forces_at_classical_thermal_displacements_percent_of_harmonic": 21, "four_phonon_percent_of_heat_carrying_phonons_scattering": 13, "tunnelling_percent_of_conductivity": 21}, "structure": {"cell": {"a": 3.35, "b": 15.751, "c": 11.41}, "sites": [["Ba", "4a", 0, 0.1168, 0], ["Ba", "4a", 0, 0.1358, 0.3551], ["Ta", "4a", 0, 0.2138, 0.6427], ["Mo", "4a", 0, 0.4417, 0.2312], ["N", "4a", 0, 0.0382, 0.6513], ["N", "4a", 0, 0.2932, 0.0395], ["N", "4a", 0, 0.3274, 0.2765], ["N", "4a", 0, 0.3282, 0.6722], ["N", "4a", 0, 0.4968, 0.3649]], "relaxed_in": "r²SCAN", "starting_structure": "a calculated one from the Alexandria database"}, "ground_state": {"method": "r²SCAN", "program": "dft", "energy_above_hull_meV_per_atom": 60, "magnetic_order": "none"}, "notes_on_the_results": {"notes": ["The conductivity would be 14% higher without four-phonon scattering, and 3% lower in the relaxation-time approximation.", "Our own correction for the longest sound waves, which phono3py's mesh samples poorly, gives 9% of the conductivity.", "The grains' walls are taken to scatter every phonon. The conductivity in grains includes 0.36 W/(m K) of tunnelling, which was calculated again with the walls' scattering added to the modes' widths. The values by axis within one grain include tunnelling.", "Tunnelling isn't calculated again for the mean values without four-phonon scattering and with one isotope of each element, but is held at 0.36 W/(m K).", "By the fitted force constants, the lowest optical mode at Γ is 45 cm⁻¹, moving the atoms mostly along a, with 53% of its kinetic energy on Ta and 38% on Ba (24% on Ba1 and 15% on Ba2); and the lowest mode of the waves that double the cell, at q = (0, 0, 1/2), is 30 cm⁻¹, moving the atoms mostly along a, with 43% of its kinetic energy on Ba (24% on Ba1 and 20% on Ba2), 36% on Ta and 11% on Mo. Under 40 cm⁻¹ the fit can be off by tens of cm⁻¹, and can hide a weak instability. A mode can be low because its atoms are heavy, so these shares needn't show which atom is held most loosely.", "At 600 K its phonons are strongly damped. Heat then also shifts their frequencies, which is left out, and can change the value by a third or more.", "A separate calculation of its harmonic spectrum, by frozen waves, found no imaginary mode at its own wavevectors."]}, "run_times": {"this_property": ["Drawing of randomly displaced supercells: 2 s on 4 vCPUs (AMD EPYC).", "r²SCAN single point, 82 runs: from 9 s (54 atoms, 2×2×2 k-mesh) to 1.7 min (90 atoms, 10 k-points) on 16 vCPUs (Intel Xeon), summing to 38 min.", "r²SCAN DFPT permittivity and Born charges with their ground state (18 atoms, 81 k-points, further k-points of its own for the field's response): 36 s on 16 vCPUs (Intel Xeon).", "phono3py and FourPhonon, phonon Boltzmann transport with three-phonon scattering and randomly sampled four-phonon processes, after a fit of force constants to given forces (18 atoms, 390 three-phonon q-points): 4.2 min on 16 vCPUs (Intel Xeon).", "Together these used 12 vCPU-hours."]}}